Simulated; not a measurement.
{"formula": "Na2LiNpS4", "space_group": "P2/m", "property": "band gap", "method": {"name": "HSE06, without phonons or spin–orbit coupling", "program": "dft", "known_error": "We have no test on such magnets, and in our tests on four magnetic dioxides of actinides HSE06 missed the measured gap by 0.3 eV on average."}, "notes": ["Whether the gap is direct is judged in the zone of the magnetic cell, which is twice as large as the crystal's primitive cell and folds its bands.", "Spin–orbit coupling, which is left out, splits a partly filled f shell, and may change this gap markedly.", "The remaining notes are on the crystal's structure and ground state.", "A partly filled 5f shell has several states in r²SCAN, and a calculation can end in one that is up to 0.1 eV per atom above the lowest, with another gap and another ranking of the magnetic orders.", "The ground state's moments on neptunium are the spins alone, without the orbital moments that spin–orbit coupling brings. The real moments on neptunium, and their order, may be quite different, or they may vanish.", "r²SCAN puts the filled 5f levels of neptunium too high and the empty ones too low, so the real gap may be much wider than r²SCAN's.", "r²SCAN can choose the wrong magnetic order, or give one to a crystal that really has none."], "structure": {"cell": {"a": 6.562, "b": 3.98, "c": 6.846, "beta": 107.88}, "sites": [["Na", "1a", 0, 0, 0], ["Na", "1e", 0.5, 0.5, 0], ["Li", "1f", 0, 0.5, 0.5], ["Np", "1g", 0.5, 0, 0.5], ["S", "2m", 0.2588, 0, 0.7202], ["S", "2n", 0.2599, 0.5, 0.2771]], "relaxed_in": "r²SCAN", "starting_structure": "a calculated one from the Alexandria database"}, "values": {"band_gap_eV": 1.76, "gap_type": "indirect", "least_direct_gap_eV": 1.79, "band_gap_with_spin_orbit_eV": null}, "ground_state": {"method": "r²SCAN", "program": "dft", "energy_above_hull_meV_per_atom": 71, "band_gap_eV": 0.93, "band_gap_with_spin_orbit_eV": 0.83, "magnetic_order": "antiferromagnetic"}, "notes_on_the_results": {"notes": ["HSE06 with spin–orbit coupling isn't set up here for magnets. The change that the coupling makes in r²SCAN would leave a gap of 1.67 eV, but what it does to this partly filled shell there needn't hold in HSE06."]}, "run_times": {"this_property": ["HSE06 single point with band energies, 2 runs (16 atoms, 30 k-points, bands at 7 k-points, spin-polarised): 12 to 23 min each on 16 vCPUs (Intel Xeon).", "PBEsol+U single point, 3 runs (16 atoms, 8 k-points, spin-polarised): 19 to 69 s each on 4 vCPUs (Intel Xeon), summing to 1.9 min.", "PBEsol+U search for the lowest filling of the orbitals (16 atoms, 8 k-points, spin-polarised, light settings): 5.7 min on 4 vCPUs (Intel Xeon).", "Together these used 9.8 vCPU-hours."]}}